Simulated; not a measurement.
{"formula": "U2O2Cl5", "space_group": "Cmmm", "property": "surface energy and work function", "of": {"face": "(0 1 0)", "termination": "half a plane of Cl, with 2 Cl at 1.99 Å beneath it as cut"}, "method": {"name": "r²SCAN on a slab", "program": "dft", "known_error": "In our r²SCAN tests on four faces of Fe and Ni, work functions were 0.25 to 1.0 eV too low, and Fe's mean surface energy matched measurement; other magnets' are untested."}, "notes": ["The slab was started in the crystal's magnetic order, and no other was tried at the face.", "Its f electrons can settle in other orbitals than the crystal's, which isn't checked directly. In our tests that moved a metal's surface energy by about 0.1 J/m², and made an oxide's far too high.", "The surface stress is rough: in our test on one face of a metal, it went from 0.8 to 1.9 N/m with the mesh and the thickness.", "The moments are sizes, for each element's outermost atoms, however deep those lie. Each is within a sphere whose radius is about 0.4 of its atom's shortest bond, so a change in that bond at the face changes the value by that alone.", "The cut leaves half of one plane on each side, and a face that ends in a whole plane can have very different values.", "The cut breaks 2.9 U–Cl (2.75 Å) bonds per nm², for the two new faces together.", "The slab's atoms weren't shaken in DFT, so any distortion that orders the orbitals at the face may have been missed. In our tests with a U on six faces whose ions have a choice of orbitals, shaking lowered two surface energies, by 12 and 23%.", "The slab is bare and stoichiometric. A learned potential (PET-OMat) chose its cut and starting positions, from which r²SCAN relaxed it. A reconstruction may have been missed, and no other thickness was tried.", "The values leave out spin–orbit coupling.", "The remaining notes are on the crystal's structure and ground state.", "A real form can lie above another if it is made at high pressure or temperature. DFT can also misrank two forms, as r²SCAN puts rutile above anatase, and hcp Co above bcc.", "A partly filled 5f shell has several states in r²SCAN, and a calculation can end in one that is up to 0.1 eV per atom above the lowest, with another gap and another ranking of the magnetic orders.", "The ground state's moments on uranium are the spins alone, without the orbital moments that spin–orbit coupling brings. The real moments on uranium, and their order, may be quite different, or they may vanish.", "r²SCAN can give a metal moments that are too large, or that the real one lacks, and can choose the wrong order."], "caution": "Some of these results are doubtful; see the notes after them.", "values": {"surface_energy_J_per_m2": 0.12, "work_function_eV": 6.17, "tensile_surface_stress_averaged_over_directions_N_per_m": 0.0, "outer_atoms_move_out_from_slab_middle_A": {"Cl": 0.0}, "moment_within_spheres_of_topmost_atoms_μB": {"U": {"least": 0.95, "greatest": 1.3}}, "their_moment_within_spheres_in_the_crystal_μB": {"U": 1.23}}, "structure": {"cell": {"a": 8.435, "b": 14.033, "c": 4.108}, "sites": [["U", "4i", 0, 0.1962, 0], ["O", "4j", 0, 0.1965, 0.5], ["Cl", "2a", 0, 0, 0], ["Cl", "8p", 0.189, 0.3585, 0]], "relaxed_in": "r²SCAN", "starting_structure": "a calculated one from the Materials Project", "slab": {"atoms": 36, "thickness_A": 14.0, "surface_cell": {"a": 4.11, "b": 16.87, "gamma": 90.0}}}, "ground_state": {"method": "r²SCAN", "program": "dft", "energy_above_hull_meV_per_atom": 11, "magnetic_order": "ferromagnetic", "kind_of_order_is_decided_in_this_method": false}, "notes_on_the_results": {"notes": ["Those differ slightly, which adds to the error of any difference between the runs, and can by itself fail a check.", "The surface energy is so low that long-range dispersion forces, which r²SCAN lacks, may add much to it.", "The atoms of so soft a crystal can stay where the learned potential left them, with forces under the limit, so the outer atoms' moves are unsure.", "In r²SCAN+U (U = 1 eV on uranium) the crystal has a gap of 0.16 eV. Here it's relaxed and cut without the U, which our slabs keep only for closed shells, or for magnets with a clear gap. The slab's d or f electrons may still have settled in other orbitals than the crystal's, which isn't checked directly.", "The remaining notes are on the crystal's structure and ground state.", "The crystal lies 11 meV per atom above another structure of this formula, one from our own calculations in space group C2/m.", "The magnetic order is undecided, since the states that were compared may fill their orbitals differently.", "r²SCAN puts the filled 5f levels of uranium too high and the empty ones too low, which can close a gap, and then makes its magnetic order unreliable. Such salts are usually insulators, so the real crystal may well have a gap."]}, "run_times": {"this_property": ["The learned potential PET-OMat, first guess at the structure, which DFT may not use (9 atoms): 10 s on 4 vCPUs (AMD EPYC).", "The learned potential PET-OMat, screening and relaxations of candidate slabs, 3 runs (at most 96 atoms): from 52 s (1 face) to 4.5 min (12 faces) on 16 vCPUs (AMD EPYC), summing to 6.3 min.", "r²SCAN relaxation in a fixed cell, 2 runs (spin-polarised, cell with vacuum): 6.0 min (18 atoms, 45 k-points, 7 steps) and 6.1 min (27 atoms, 27 k-points, 6 steps) on 16 vCPUs (AMD EPYC).", "r²SCAN single point, 2 runs (spin-polarised, cell with vacuum): 5.4 min (27 atoms, 56 k-points) and 5.5 min (18 atoms, 98 k-points) on 16 vCPUs (AMD EPYC).", "r²SCAN single point, 4 runs (spin-polarised): from 22 s (9 atoms, 896 k-points) to 3.1 min (36 atoms, 56 k-points, cell with vacuum) on 16 vCPUs (AMD EPYC), summing to 7.0 min.", "r²SCAN single point with band energies (18 atoms, 98 k-points, bands at 26 k-points, spin-polarised, cell with vacuum): 5.2 min on 16 vCPUs (AMD EPYC).", "r²SCAN relaxation in a fixed cell (36 atoms, 27 k-points, spin-polarised, cell with vacuum, 6 steps): 1.9 min on 16 vCPUs (AMD EPYC).", "Together these used 12 vCPU-hours.", "These runs were for 3 cuts of its faces together."]}}